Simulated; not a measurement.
{"formula": "IrPTe", "space_group": "P2_13", "property": "effective masses", "method": {"name": "r²SCAN without spin–orbit coupling or phonons, as the bare bands' conductivity masses, averaged over each edge's carriers at 300 K", "program": "The DFT code and BoltzTraP2 26.3.1", "known_error": "In our tests against HSE06 with spin–orbit coupling, r²SCAN's mean masses were 8% off for the electrons of 12 semiconductors and 13% off for the holes of nine, which were mostly too light."}, "notes": ["The distance to the next band is the least at one k-point, among the states within 0.1 eV of the edge.", "Spin–orbit coupling on its heavy atoms can change the masses markedly.", "Coordinates of k are in the reciprocal axes of the conventional cell."], "caution": "The crystal's structure or ground state is in some doubt; see the notes after the results.", "values": {"electron_mass_mₑ": 0.74, "electron_density_of_states_mass_mₑ": 0.7, "effective_density_of_conduction_states_at_300_K_per_cm3": 1.5e+19, "conduction_bottom_at": "Γ", "distance_to_the_next_conduction_band_eV": 0.59, "hole_mass_mₑ": 0.39, "hole_density_of_states_mass_mₑ": 2.1, "effective_density_of_valence_states_at_300_K_per_cm3": 7.7e+19, "valence_top_at": "near k = (0.37, 0.37, 0.03)", "distance_to_the_next_valence_band_eV": 0.25}, "structure": {"cell": {"a": 6.063}, "sites": [["Ir", "4a", 0.2702, 0.2702, 0.2702], ["P", "4a", 0.8686, 0.8686, 0.8686], ["Te", "4a", 0.6294, 0.6294, 0.6294]], "relaxed_in": "r²SCAN", "starting_structure": "a calculated one from the Alexandria database"}, "ground_state": {"method": "r²SCAN", "program": "dft", "energy_above_hull_meV_per_atom": 7, "magnetic_order": "none"}, "notes_on_the_results": {"notes": ["The remaining notes are on the crystal's structure and ground state.", "Learned potentials relaxed some other structures of this formula and put them higher, and DFT didn't calculate them, so one may still be lower.", "Without spin–orbit coupling, a narrow gap in r²SCAN of a compound of Sb, Te, Hg or Tl can be too wide as well as too narrow."]}, "run_times": {"this_property": ["r²SCAN single point with band energies, 2 runs (12 atoms, 54 k-points): 5 s (bands at 1 k-point) and 11 s (bands at 22 k-points) on 4 vCPUs (AMD EPYC).", "r²SCAN single point with band energies, 5 runs (12 atoms, 54 k-points): from 14 s (bands at 139 k-points) to 28 s (bands at 320 k-points) on 16 vCPUs (AMD EPYC), summing to 1.9 min.", "BoltzTraP2, band interpolation and Boltzmann transport (12 atoms, 5 bands, 619 irreducible k-points): 22 s on 4 vCPUs (AMD EPYC).", "Together these used 33 vCPU-minutes."]}}